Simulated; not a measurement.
{"formula": "K2TeI6", "space_group": "P2_1/c", "property": "effective masses", "method": {"name": "r²SCAN+rVV10 without spin–orbit coupling or phonons, as the bare bands' conductivity masses, averaged over each edge's carriers at 300 K", "program": "The DFT code and BoltzTraP2 26.3.1", "known_error": "In our tests against HSE06 with spin–orbit coupling, r²SCAN's mean masses were 8% off for the electrons of 12 semiconductors and 13% off for the holes of nine, which were mostly too light."}, "notes": ["A carrier's mass is the harmonic mean over directions.", "The distance to the next band is the least at one k-point, among the states within 0.1 eV of the edge.", "Spin–orbit coupling on its heavy atoms can change the masses markedly.", "Coordinates of k are in the reciprocal axes of the conventional cell.", "The remaining notes are on the crystal's structure and ground state.", "The gap of a halide in r²SCAN+rVV10 is typically 25 to 35% too narrow, by our tests.", "With spin–orbit coupling a gap in r²SCAN+rVV10 is usually too narrow, so it needn't be nearer the real one than the gap without."], "caution": "The crystal's structure or ground state is in some doubt; see the notes after the results.", "structure": {"cell": {"a": 7.889, "b": 8.269, "c": 13.759, "beta": 124.45}, "sites": [["K", "4e", 0.2818, 0.0854, 0.7532], ["Te", "2a", 0, 0, 0], ["I", "4e", 0.1636, 0.0047, 0.2533], ["I", "4e", 0.2307, 0.6976, 0.0382], ["I", "4e", 0.3529, 0.1968, 0.0466]], "relaxed_in": "r²SCAN+rVV10", "starting_structure": "a calculated one from the Materials Project"}, "values": {"electron_mass_mₑ": 0.75, "electron_masses_by_direction_mₑ": {"along b": 0.58, "at 4° from the normal to the ab plane": 0.72, "at 4° from a": 1.2}, "electron_density_of_states_mass_mₑ": 0.97, "effective_density_of_conduction_states_at_300_K_per_cm3": 2.4e+19, "conduction_bottom_at": "zone-boundary point k = (0.5, 0, 0)", "distance_to_the_next_conduction_band_eV": 0.0, "hole_mass_mₑ": 1.6, "hole_masses_by_direction_mₑ": {"at 9° from the normal to the ab plane": 0.86, "along b": 2.4, "at 9° from a": 2.8}, "hole_density_of_states_mass_mₑ": 2.4, "effective_density_of_valence_states_at_300_K_per_cm3": 9.1e+19, "valence_top_at": "Γ", "distance_to_the_next_valence_band_eV": 0.0}, "ground_state": {"method": "r²SCAN+rVV10", "program": "dft", "energy_above_hull_meV_per_atom": 0, "magnetic_order": "none"}, "notes_on_the_results": {"notes": ["The remaining notes are on the crystal's structure and ground state.", "Only estimates put some other structures of this formula higher, so one may still be lower. They rest partly on a stored DFT result in the DFT code's r²SCAN, shifted by a fit to the scale of the DFT code's r²SCAN+rVV10, and partly on a structure that a learned potential relaxed, and DFT didn't.", "The ground state's band edges weren't searched for again with spin–orbit coupling, so its gap with that may be too wide."]}, "run_times": {"this_property": ["r²SCAN+rVV10 single point with band energies, 6 runs (18 atoms, 18 k-points): from 15 s (bands at 25 k-points) to 69 s (bands at 320 k-points) on 16 vCPUs (AMD EPYC), summing to 4.5 min.", "BoltzTraP2, band interpolation and Boltzmann transport (18 atoms, 12 bands, 492 irreducible k-points): 16 s on 4 vCPUs (AMD EPYC).", "Together these used 72 vCPU-minutes."]}}